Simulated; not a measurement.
{"formula": "Cu2GaAlSe4", "space_group": "I-42m", "property": "self-trapping of a carrier as a small polaron", "of": {"carrier": "electron"}, "method": {"name": "r²SCAN supercell at one k-point, searched from several distortions in PBEsol, with the carrier's self-interaction avoided by taking its energy from an orbital of the distorted, neutral cell and its forces from a run with a twentieth of it, and corrected for the cell's size", "program": "VASP 6.6.1, with our DFT code for the permittivities, and pydefect 0.10.1 for the correction", "known_error": "In 34 cases in oxides and halides, of which only three were free holes, it agreed with measurement on whether a carrier traps itself."}, "notes": ["A starting distortion around a single atom was calculated for Ga, and for no other element.", "The remaining notes are on the crystal's structure and ground state.", "r²SCAN puts Cu's and Ag's filled d levels too high, so such a compound's gap is typically 0.6 to 1.1 eV too narrow, and can close."], "values": {"trapping_energy_eV": 0.0}, "structure": {"cell": {"a": 5.542, "c": 11.294}, "sites": [["Cu", "4d", 0, 0.5, 0.25], ["Ga", "2a", 0, 0, 0], ["Al", "2b", 0, 0, 0.5], ["Se", "8i", 0.2481, 0.2481, 0.3728]], "relaxed_in": "r²SCAN", "starting_structure": "a calculated one from the Alexandria database"}, "ground_state": {"method": "r²SCAN", "program": "our DFT code", "energy_above_hull_meV_per_atom": 13, "magnetic_order": "none"}, "notes_on_the_results": {"notes": ["The supercell has 48 atoms, and its images lie 10.4 Å apart. In that cell, at one mean-value k-point, away from Γ, VASP relaxed one starting distortion with PBEsol, in which it never bound the electron, and then that one with r²SCAN. In r²SCAN, at that k-point, the undistorted cell's lowest empty orbital is 44% on Se, 35% on Ga, 12% on Cu and 9% on Al, counting only what lies within spheres about the atoms, which would miss much of it if it is s-like.", "No self-trapped electron was found. Held on a single Ga (one with 4 Se neighbours), it costs 0.73 eV more than a free electron at the conduction-band bottom, and is on the verge of spreading out. So the trapping energy is given as 0. A large polaron, wider than the cell, isn't ruled out.", "The remaining notes are on the crystal's structure and ground state.", "Another structure of this formula, one from the Materials Project in space group I-4, lies 12 meV per atom below the crystal."]}, "run_times": {"this_property": ["Our DFT code, r²SCAN single point (8 atoms, 75 k-points): 7 s on 4 vCPUs (AMD EPYC).", "Our DFT code, r²SCAN DFPT Γ-point phonons, permittivity and Born charges with their ground state (8 atoms, 245 k-points, further k-points of its own for the field's response): 2.5 min on 16 vCPUs (Intel Xeon).", "pydefect, finite-size charge corrections, 2 runs: 2 to 3 s each on 4 vCPUs (AMD EPYC)."]}}